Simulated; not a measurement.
{"subject": "Diffusion of one W adatom on Cu(100) with a quarter monolayer of O", "series": ["Adatoms on Cu(100) with a quarter monolayer of O, in which the adatom changes", "W adatoms on Cu(100), with a quarter monolayer of an adsorbate, in which the adsorbate changes"], "substrate": "The cell has Cu₈₀O₄ and one adatom, in 10.07 × 10.07 Å at 90°, and is 23.8 Å high. It was cut from the fcc crystal (a = 3.561 Å in r²SCAN+rVV10), with close-packed rows along x, and its lowest 32 atoms are held. The added element's arrangement is a chosen model, p(2×2) and begun in the fourfold hollows, and wasn't compared with others, such as mixed, clustered or misfitted ones. The clean slab was relaxed in each semilocal method, also from one random shake, which found nothing lower by over 0.02 eV. No other reconstruction was tried, whatever the real face does.", "method": {"r²SCAN+rVV10": "Plane-wave PAW in the DFT code, with a cutoff of 570 eV (the middle of a smooth one), 3 × 3 k-points centred on Γ, Gaussian smearing of 0.15 eV extrapolated to zero, and a dipole correction. Spin is collinear, with a free moment. Each site and saddle is converged to 0.03 eV/Å on DFT's own forces, and each saddle's DFT curvature along its path is negative or nearly zero, unless a doubt says otherwise. Forces had an SCF tolerance of 1e-6 eV an atom, which is looser than the default. Each energy had the default, and the program's search for lower electronic states.", "PBEsol": "Converged in the same way at its own lattice constant (+0.1%), with a cutoff of 510 eV. Its points began at r²SCAN+rVV10's, and it had no search of its own for other sites or paths.", "RPBE": "Converged in the same way at its own lattice constant (+3.2%), with a cutoff of 510 eV. Its points began at r²SCAN+rVV10's, and it had no search of its own for other sites or paths.", "search": "The learned potential PET-MAD-S v1.6.0, corrected to this case's 25 r²SCAN+rVV10 points, proposed the structures. From 9 unlike places it found 1 site and traced 1 path between sites. Exchange with the surface's atoms isn't covered. Every energy here is DFT's, but which sites a saddle joins, and the stability of each point in other directions, rest on that corrected potential.", "left_out": "The energies have no zero-point or thermal part, and no spin–orbit coupling. The cell is neutral, and the surface has no defects but those named."}, "known_errors": ["No measurement on a strained, capped, alloyed or partly covered metal was compared. Against 87 measured barriers on flat faces, mostly of metals, r²SCAN+rVV10's median error is 26% (0.08 eV), more often too high than too low, which misses our mark of 20%. Between cases that share an adatom or a substrate and differ by over 0.1 eV, it has the right order in 169 of 186 pairs, with a mean error of 47% of the mean difference. The measurements have errors too, and those of different laboratories sometimes differ severalfold. On the 67 that all three have, the median errors are 25% in r²SCAN+rVV10, 26% in PBEsol and 19% in RPBE.", "Against 26 measured adsorption energies of metal atoms, nearly all on metals, r²SCAN+rVV10's median error is 26% (0.53 eV; always guessing the measured median gives 15%), and it binds too strongly in 21. That misses our mark of 10%.", "A harder search from other starts, begun on another potential, was made for 24 random cases of this sort. It changed none of 31 barriers by over 0.03 eV, and 2 more had a value in only one of the searches. Rearranged structures are only met by chance, and it met one over 0.1 eV below the usual search's lowest in 1 of those cases. In one its lowest site was 1.6 eV (20%) higher.", "In 15 random cases on flat metals, two more layers with a finer k-mesh and more vacuum changed barriers by a mean of 0.01 eV (2% of their mean size) and at most 0.03 eV, and adsorption energies by a mean of 0.04 eV (1% or less of their mean size) and at most 0.14 eV. In 1 case the larger cell gave no barrier. In one more the two cells' lowest sites were unlike structures, 2.8 eV apart.", "In 11 random cases on flat metals, a wider cell changed barriers by a mean of 0.01 eV (3% of their mean size) and at most 0.07 eV, and adsorption energies by a mean of 0.04 eV (1% of their mean size) and at most 0.11 eV. In one more the two cells' lowest sites were unlike structures, 1.1 eV apart."], "meanings": "An adsorption energy is from the clean slab and the free atom, and is negative where the atom binds. A barrier for hopping is the highest saddle on the lowest route that was found from the adatom's lowest site to a copy of it, less that site's energy. A structure counts as rearranged, and not as a site, if an atom of the slab has left its place, or if the adatom lies over 2 Å below where it would touch the slab from above (by covalent radii). The capping O isn't counted in that height, so a site may lie between the caps or under them. At a site the O may have moved to the next hollow, but not off the slab.", "doubts": ["Some of these results are doubtful; see the notes after them."], "energies_eV": {"barrier for hopping, in the easiest direction": {"r²SCAN+rVV10": 0.407, "PBEsol": 0.418, "RPBE": 0.424}, "adsorption energy": {"r²SCAN+rVV10": -2.819, "PBEsol": -3.281, "RPBE": -2.353}, "adsorption energy in the rearranged structure": {"r²SCAN+rVV10": -9.419}}, "agreement_between_methods": ["The barrier for hopping spans 0.017 eV among these 3 methods, or 4% of their mean size.", "The adsorption energy spans 0.928 eV among these 3 methods, or 33% of their mean size.", "They agree on the sign of each energy that more than one of them gives."], "routes_in_r²SCAN+rVV10": {"barrier for hopping, in the easiest direction": "Routes of this height span the whole plane. On the corrected potential one of them has 1 move, of 5.0 Å, and advances by (0.0, -5.0) Å."}, "sites_and_saddles_in_r²SCAN+rVV10": {"lowest site": {"place": "a fourfold hollow", "nearest_neighbours_A": "4 Cu at 2.55", "height_over_the_clean_slab's_outermost_atom_A": 1.04, "most_displaced_atom_of_the_slab": "O, by 0.08 Å", "adatom's_Bader_charge_e": 0.33, "adatom's_Hirshfeld_moment_muB": 3.85, "cell's_moment_muB": 4.65, "change_in_the_work_function_eV": -0.62, "atoms_around_the_adatom_A": "W 0.00 0.00 0.00; Cu 1.28 1.28 -1.81; Cu 1.28 -1.28 -1.80; Cu -1.28 1.28 -1.80; Cu -1.28 -1.28 -1.80; Cu 0.00 0.00 -3.52; O 2.57 2.57 -1.01; O 2.57 -2.57 -1.01; O -2.57 2.57 -1.01; O -2.57 -2.57 -1.01"}, "saddle of the hop": {"energy_over_the_lowest_site_eV": 0.407, "place": "0.8 Å from a fourfold hollow", "nearest_neighbours_A": "1 Cu at 2.40, 2 Cu at 2.58, 1 O at 2.65, 1 Cu at 2.80", "height_over_the_clean_slab's_outermost_atom_A": 0.94, "most_displaced_atom_of_the_slab": "Cu, by 0.43 Å", "adatom's_Bader_charge_e": 0.47, "adatom's_Hirshfeld_moment_muB": 3.74, "cell's_moment_muB": 4.5, "change_in_the_work_function_eV": -0.53, "adatom's_rough_share_of_the_motion_along_the_path": 0.35, "atoms_around_the_adatom_A": "W 0.00 0.00 0.00; Cu 0.76 -0.77 -2.14; Cu 0.78 1.79 -1.69; Cu -1.79 -0.78 -1.69; O 1.79 -1.80 -0.75; Cu -1.69 1.69 -1.46; Cu -0.59 0.59 -3.47; Cu 3.20 -0.68 -1.69; Cu 0.68 -3.20 -1.69; O 2.05 3.12 -0.92; O -3.12 -2.05 -0.92; Cu 3.29 1.83 -1.71; Cu -1.83 -3.30 -1.71; Cu 2.04 0.60 -3.58; Cu -0.60 -2.04 -3.58"}, "rearranged structure": {"energy_over_the_lowest_site_eV": -6.6, "nearest_neighbours_A": "1 O at 1.71, 1 O at 1.78, 1 O at 1.82, 1 Cu at 2.48", "height_over_the_clean_slab's_outermost_atom_A": 1.24, "most_displaced_atom_of_the_slab": "O, by 3.23 Å, with its neighbours 1 W at 1.71 Å", "adatom's_Bader_charge_e": 2.32, "adatom's_Hirshfeld_moment_muB": 0.0, "change_in_the_work_function_eV": 0.6, "atoms_around_the_adatom_A": "W 0.00 0.00 0.00; O 0.46 -0.99 1.32; O 0.76 1.61 0.01; O -1.79 0.13 -0.31; Cu 0.86 -0.96 -2.12; Cu 0.89 1.71 -1.97; Cu -1.74 -0.97 -1.99; Cu -1.74 1.61 -1.95; Cu -0.47 0.39 -3.75; Cu 3.32 -0.88 -2.09; Cu 0.78 -3.41 -2.08"}}, "clean_surface": {"work_function_eV": {"r²SCAN+rVV10": 5.12, "PBEsol": 5.13, "RPBE": 4.9}, "top_layer's_d_band_centre_from_the_Fermi_level_eV": {"r²SCAN+rVV10": {"Cu": -2.58}}}, "free_atom": {"moment_muB": {"r²SCAN+rVV10": 6.0, "PBEsol": 6.0, "RPBE": 6.0}, "note": "Each is that method's lowest state, while the real atom has 4 unpaired electrons (by ASE's table)."}, "notes_on_the_results": {"doubts": ["r²SCAN+rVV10 converged on a lower minimum than the one given, which the search's last paths don't include, so it may have missed a lower site.", "The search met a structure in which the atom has gone beneath the surface, or displaced or reacted with its atoms, and which is 6.60 eV lower in r²SCAN+rVV10. So any barriers are those of a metastable adatom, and the barrier to that structure, which wasn't calculated, may be lower.", "In r²SCAN+rVV10 a path between sites that is lower than the hop leads down into a rearranged structure, on the corrected potential. It wasn't counted as a hop, so the atom may well sink or react before it hops, and no rates are given."]}, "run_times": ["r²SCAN+rVV10 relaxation of a bulk metal in the DFT code (1 atoms): 8 s on 8 vCPUs (AMD EPYC).", "r²SCAN+rVV10 relaxation of a clean slab (84 atoms): 575 s on 16 vCPUs (AMD EPYC).", "search for sites and paths on the learned potential PET-MAD-S v1.6.0 (85 atoms): 372 s on 8 vCPUs (AMD EPYC).", "r²SCAN+rVV10 single points that steer the search in the DFT code, 3 runs (85 atoms): 196 to 679 s each on 16 vCPUs (AMD EPYC, Intel Xeon).", "search for sites and paths on the learned potential PET-MAD-S v1.6.0, corrected to the DFT points so far, 3 runs (85 atoms): 695 to 2,234 s each on 8 vCPUs (AMD EPYC).", "r²SCAN+rVV10 points that settle a minimum, and its search for lower states, in the DFT code, 3 runs (85 atoms): 1,579 to 3,802 s each on 16 vCPUs (Intel Xeon).", "r²SCAN+rVV10 points that settle a saddle, and its search for lower states, in the DFT code (85 atoms): 1,052 s on 16 vCPUs (AMD EPYC).", "r²SCAN+rVV10 single point of a clean slab, with the search for lower states, in the DFT code (84 atoms): 527 s on 16 vCPUs (AMD EPYC).", "r²SCAN+rVV10 states of a free atom in the DFT code (1 atoms): 43 s on 8 vCPUs (AMD EPYC).", "PBEsol relaxation of a bulk metal in the DFT code (1 atoms): 7 s on 8 vCPUs (AMD EPYC).", "PBEsol relaxation of a clean slab, 2 runs (84 atoms): 32 to 338 s each on 16 vCPUs (AMD EPYC).", "PBEsol single point of a clean slab, with the search for lower states, in the DFT code (84 atoms): 331 s on 16 vCPUs (AMD EPYC).", "PBEsol states of a free atom in the DFT code (1 atoms): 14 s on 8 vCPUs (AMD EPYC).", "PBEsol points that settle a saddle, and its search for lower states, in the DFT code (85 atoms): 1,924 s on 16 vCPUs (Intel Xeon).", "PBEsol points that settle a minimum, and its search for lower states, in the DFT code (85 atoms): 435 s on 16 vCPUs (AMD EPYC).", "RPBE relaxation of a bulk metal in the DFT code (1 atoms): 6 s on 8 vCPUs (AMD EPYC).", "RPBE relaxation of a clean slab, 2 runs (84 atoms): 24 to 418 s each on 16 vCPUs (AMD EPYC).", "RPBE single point of a clean slab, with the search for lower states, in the DFT code (84 atoms): 414 s on 16 vCPUs (AMD EPYC).", "RPBE states of a free atom in the DFT code (1 atoms): 16 s on 8 vCPUs (AMD EPYC).", "RPBE points that settle a saddle, and its search for lower states, in the DFT code (85 atoms): 1,199 s on 16 vCPUs (Intel Xeon).", "RPBE points that settle a minimum, and its search for lower states, in the DFT code (85 atoms): 1,012 s on 16 vCPUs (Intel Xeon)."]}